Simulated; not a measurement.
{"fragment": "CH2CH", "formula": "C2H3", "face": "Al₃Sc(111)", "about": "Part of a network of reactions for the thermal atomic layer deposition of Al3Sc on itself. The slab was cut from the crystal at rev-vdW-DF2's lattice (a = 4.094 Å), and is 7.3 Å thick, with its lowest 50% of atoms held and Al and Sc outermost. In rev-vdW-DF2 it had the lowest surface energy of 9 endings of 5 low-index faces that aren't polar, each in its smallest cell, at chemical potentials midway between those of the film's equilibria with its two neighbouring solids. In rev-vdW-DF2's tests of this slab with Cl, CO and an adatom, a finer k-mesh than the energies' moved an energy of adsorption by up to 0.03 eV (2.3%), a wider cell (where the site was the same) by 0.04 eV (2.8%), and more held layers by 0.11 eV (7.6%), where the percentages are of those energies' mean size.", "method": "Plane-wave PAW DFT. rev-vdW-DF2 made the structures and vibrations, from starts that learned potentials proposed, and r²SCAN+rVV10, optB88-vdW and RPBE are single points on those structures. optB88-vdW is close kin to rev-vdW-DF2, so their agreement shows little, and RPBE has no dispersion, so it binds large fragments too weakly. A star marks what is adsorbed. Each fragment is alone in its cell on a clean face, where a film that grows is crowded and rough. Energies are electronic, with no zero-point energy unless they say so. The slab is Al48Sc16, with its lowest 32 atoms held, in a cell of 1.16 nm² by 22.5 Å, with a dipole correction. Its k-mesh is 2×2 shifted for structures and 3×3 shifted for energies, which are extrapolated from a Gaussian smearing of 0.2 eV. Each energy had a search for lower electronic states. rev-vdW-DF2's also tested for a magnet, and the other methods have spin only where it found one. Free molecules and solids were relaxed in rev-vdW-DF2 too, in cells and meshes of their own, and each method has one cutoff for them and the slab. Atoms count as bonded within 1.22 times the sum of their covalent radii plus 0.1 Å, and hollows of different stacking aren't told apart. Wavenumbers are with the slab held still, so by the reduced mass the stretch of a bond to one of its atoms is too low, by up to about half where that atom is much the lighter.", "search": "The learned potential PET-MAD relaxed 40 starts, which were made by docking it at random sites. It then tried 16 changes to the lowest. Another learned potential relaxed 96 more starts. DFT relaxed 5 of the proposed structures.", "known_errors": ["Against 9 binding energies of H, O and small molecules on Ru, Rh and Ir, derived from measurements, the mean absolute error was 0.33 eV (29% of the mean size) in rev-vdW-DF2, 0.49 (43%) in r²SCAN+rVV10, 0.33 (29%) in optB88-vdW and 0.29 (25%) in RPBE. In rev-vdW-DF2, all of them were too strong. RPBE's error is mostly that of NH₃ and two alkanes, which it binds too weakly or not at all. In rev-vdW-DF2, 7 differences between them of over 0.2 eV (0.61 on average) were 25% off, and 100% had the right sign. So rev-vdW-DF2 missed our pass mark (0.2 eV and 25%, with differences under 50% off and 85% right in sign). Trends between faces are barely tested. No measured case had a halogen, a precursor or a large ligand, or was on Mo or a compound.", "A random 75 early fragments were searched again, about three times as hard and from another seed. In rev-vdW-DF2 that found a state over 0.1 eV lower (3% of a mean formation energy) in 6 of them, by at most 0.8 eV. The larger ones among them had had about 50 to 65 starts on PET-MAD, where later ones have 112."], "formation_energy_eV": {"reaction": "2 CH4(g) → CH2CH* + 2.5 H2(g)", "rev-vdW-DF2": 2.0, "r²SCAN+rVV10": 2.19, "optB88-vdW": 1.96, "RPBE": 2.79, "range": "0.83 eV, 37% of their mean size (0.23 eV without RPBE)", "signs": "agree"}, "in_rev-vdW-DF2": {"bonded": "C to 2 Al and 1 Sc; C to 1 Al and 1 Sc", "bonds_to_the_slab_Å": {"C1–Al(s)": [2.0, 2.23], "C1–Sc(s)": [2.27], "C3–Al(s)": [2.24], "C3–Sc(s)": [2.25]}, "own_bonds_Å": {"C1–H2": 1.1, "C1–C3": 1.55, "C3–H4": 1.1, "C3–H5": 1.12}, "bader_charge_e": -1.97, "bader_charges_e": {"C1": -1.33, "H2": 0.02, "C3": -0.69, "H4": 0.04, "H5": -0.01}, "work_function_eV": {"clean": 4.43, "with_it": 4.2}, "d_band_centre_of_the_bonded_atoms_when_clean_eV": 1.95, "largest_move_of_a_slab_atom_Å": 0.23, "wavenumbers_cm-1": "206 215 337 360 485 524 618 829 935 1005 1081 1365 2763 2936 2957", "poses_and_their_eV_above_it_on_the_structures_mesh": [["C to 2 Al and 1 Sc; C to 1 Al and 1 Sc", 0.0], ["C to 1 Al and 1 Sc; C to 1 Sc", 0.09], ["C to 2 Al and 1 Sc; H to 1 Sc; C to 1 Al", 0.12], ["C to 2 Al and 1 Sc; C to 2 Al", 0.24]], "structure_Å": "C1 0.00 0.00 1.25; H2 0.36 -0.54 2.14; C3 -0.90 1.21 1.59; H4 -1.71 0.91 2.27; H5 -0.38 2.07 2.10; Sc(s) 0.38 1.73 -0.18; Al(s) -1.10 -1.03 -0.07; Al(s) 1.79 -0.68 0.09; Al(s) -2.46 1.71 0.07"}, "run_times": ["a search for a fragment's poses with the learned potential PET-MAD (69 atoms): 142 s on 16 vCPUs (AMD EPYC).", "relaxations with a learned potential, and not DFT (69 atoms): 15 s on one shared H100.", "rev-vdW-DF2 relaxation of a slab, 6 runs (64 to 69 atoms): 17 to 73 s each on 16 vCPUs (AMD EPYC).", "rev-vdW-DF2 single point on a slab, with a search for lower electronic states, 3 runs (64 to 69 atoms): 12 to 212 s each on 16 vCPUs (AMD EPYC).", "r²SCAN+rVV10 single point on a slab, with a search for lower electronic states, 2 runs (64 to 69 atoms): 69 to 88 s each on 16 vCPUs (AMD EPYC).", "optB88-vdW single point on a slab, with a search for lower electronic states, 2 runs (64 to 69 atoms): 29 to 37 s each on 16 vCPUs (AMD EPYC).", "RPBE single point on a slab, with a search for lower electronic states, 2 runs (64 to 69 atoms): 24 to 25 s each on 16 vCPUs (AMD EPYC).", "rev-vdW-DF2 force constants of an adsorbate by finite differences in the DFT code (69 atoms): 278 s on 16 vCPUs (AMD EPYC)."]}